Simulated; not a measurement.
{"formula": "Ag2ZnAl", "space_group": "P4/mmm", "property": "plasma frequency and Fermi velocity", "method": {"name": "r²SCAN", "program": "The DFT code and BoltzTraP2 26.3.1", "known_error": "In our tests on 28 metals, its plasma frequencies missed the measured ones by 13% in the median and were mostly too high, most of all in the magnets Fe and FeSn, at 1.7 and 2.6 times the measured."}, "notes": ["BoltzTraP2 interpolated the bands from 1330 irreducible k-points. The sums over the Fermi surface are at 300 K, without spin–orbit coupling. The plasma frequency is Drude's, unscreened. All electrons are taken to have one mean free path λ, which isn't calculated. Correlations that make electrons heavier are left out."], "caution": "The crystal's structure or ground state is in some doubt; see the notes after the results.", "values": {"plasma_frequency_eV": 7.93, "rms_fermi_velocity_1e5_m_per_s": 14.7, "resistivity_times_mean_free_path_1e-16_ohm_m2": 11.6, "lowest_plasma_frequency_eV": 7.92, "highest_plasma_frequency_eV": 7.95, "resistivity_times_mean_free_path_along_best_axis_1e-16_ohm_m2": 11.6, "resistivity_times_mean_free_path_along_worst_axis_1e-16_ohm_m2": 11.7}, "structure": {"cell": {"a": 4.483, "c": 3.133}, "sites": [["Ag", "2e", 0, 0.5, 0.5], ["Zn", "1a", 0, 0, 0], ["Al", "1c", 0.5, 0.5, 0]], "relaxed_in": "r²SCAN", "starting_structure": "a calculated one from the Alexandria database"}, "ground_state": {"method": "r²SCAN", "program": "dft", "energy_above_hull_meV_per_atom": 28, "magnetic_order": "none"}, "notes_on_the_results": {"notes": ["The plasma frequency is 7.92 eV in the ab plane and 7.95 along c, with a root mean square of 7.93. On their own k-mesh, these sums have 0.18 states per eV and atom at the Fermi level.", "The resistivity times λ is 11.6 × 10⁻¹⁶ Ω m² in the ab plane and 11.7 along c, with a harmonic mean of 11.6.", "The remaining notes are on the crystal's structure and ground state.", "The crystal's relaxation moved far from the starting structure.", "The crystal's relaxation began in space group Cmmm with 4 atoms in the primitive cell, and ended within 0.03 Å of the higher symmetry of space group P4/mmm."]}, "run_times": {"this_property": ["r²SCAN single point with band energies, 4 runs (4 atoms, 700 k-points): from 8 s (bands at 197 k-points) to 14 s (bands at 320 k-points) on 4 vCPUs (Intel Xeon), summing to 45 s.", "r²SCAN single point with band energies (4 atoms, 700 k-points, bands at 1,330 k-points): 7 s on 16 vCPUs (AMD EPYC).", "BoltzTraP2, band interpolation and Boltzmann transport, 3 runs (4 atoms): from 6 s (3 bands, 197 irreducible k-points) to 11 s (2 bands, 1,330 irreducible k-points) on 4 vCPUs (AMD EPYC), summing to 24 s.", "Together these used 6.5 vCPU-minutes."]}}